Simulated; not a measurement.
{"formula": "BaSn2S4", "space_group": "Pnma", "property": "Mössbauer parameters", "of": {"nucleus": "119Sn"}, "method": {"name": "r²SCAN+rVV10", "program": "dft", "known_error": "In our tests its isomer shifts missed 27 measured ones by 0.12 mm/s on average, and its splittings were typically a quarter off, and too large for tin(II)."}, "notes": ["The parameters are for atoms at rest. Velocities are for the γ ray of 23.87 keV. The splitting has the sign of eQVzz, for the excited level's tabulated quadrupole moment Q of −132 mb (Stone, IAEA, INDC(NDS)-0833, 2021). A site's number counts its element's sites in the structure's order.", "The isomer shift is against CaSnO₃ or SnO₂, from the density at the nucleus by a straight line that is fitted to the measured shifts of 27 sites. How well it ranks similar crystals hasn't been tested.", "Spin–orbit coupling is left out, which can move the gradients at and beside Sn. In our tests it moved some heavy elements' by next to nothing, and Bi's in Bi₂Se₃ by over half.", "Where the asymmetry is near 1, the signs and Vzz's axis say little.", "The remaining notes are on the crystal's structure and ground state.", "The gap in r²SCAN+rVV10 is typically 20 to 30% too narrow, by our tests."], "values": {"sites": {"Sn1": {"isomer_shift_mm_per_s": 4.11, "quadrupole_splitting_mm_per_s": -0.45, "Vzz_1e21_V_per_m2": 4.86, "asymmetry": 0.85, "Vzz_axis": "at 80° to its shortest bond (to S)"}, "Sn2": {"isomer_shift_mm_per_s": 1.26, "quadrupole_splitting_mm_per_s": 0.34, "Vzz_1e21_V_per_m2": -4.04, "asymmetry": 0.26, "Vzz_axis": "along c (towards a neighbouring S)"}}, "mean_isomer_shift_mm_per_s": 2.68}, "structure": {"cell": {"a": 14.942, "b": 8.839, "c": 6.649}, "sites": [["Ba", "4c", 0.2287, 0.25, 0.4689], ["Sn", "4a", 0, 0, 0], ["Sn", "4c", 0.419, 0.25, 0.9047], ["S", "4c", 0.0642, 0.25, 0.7548], ["S", "4c", 0.4219, 0.25, 0.2621], ["S", "8d", 0.1563, 0.5375, 0.2546]], "relaxed_in": "r²SCAN+rVV10", "starting_structure": "a calculated one from the Alexandria database"}, "ground_state": {"method": "r²SCAN+rVV10", "program": "dft", "energy_above_hull_meV_per_atom": 102, "magnetic_order": "none"}, "notes_on_the_results": {"notes": ["By Löwdin's projections, Sn1's valence shell holds 1.94 s and 1.51 p electrons, of which the p orbital along the axis of Vzz holds 0.48 electrons, and the two across it 0.51 each on average; Sn2's valence shell holds 1.14 s and 1.96 p electrons, of which the p orbital along the axis of Vzz holds 0.67 electrons, and the two across it 0.65 each on average. These counts move charge from anions to cations, so they compare only between sites with like neighbours, and to about 0.03 electron. In our tests an imbalance of under 0.2 electron followed the gradient poorly. In a few test crystals an s electron was worth about +3.6 mm/s of shift, and a p electron −0.4."]}, "run_times": {"this_property": ["r²SCAN+rVV10 single point with electric field gradients (28 atoms, 48 k-points): 23 s on 16 vCPUs (AMD EPYC).", "r²SCAN+rVV10 single point (28 atoms, 48 k-points): 35 s on 16 vCPUs (AMD EPYC).", "Together these used 15 vCPU-minutes."]}}